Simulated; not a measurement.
{"formula": "LiScNpS4", "space_group": "Imma", "property": "magnetic ordering temperature, exchange couplings and magnons", "method": {"name": "r²SCAN linear response, with a classical Monte Carlo", "program": "The DFT code and UppASD 6.0.2", "known_error": "Our tests had too few crystals with such spins to give its error."}, "notes": ["These values belong to the calculated collinear order, which may well not be the real one, and another order would have others.", "The spins are turned slightly, with all the electrons free to relax, and the energy is mapped on E = −Σ J e·e over pairs of unit vectors, so a positive J favours parallel spins.", "The response is on a k-mesh of 30 points, with 292 empty bands and a smearing of 0.05 eV.", "The Curie–Weiss temperature is much rougher than an ordering temperature, and can have the wrong sign where couplings compete.", "With the same couplings, quantum spins S would have mean-field and Curie–Weiss temperatures (S + 1)/S times as large as these classical ones.", "The remaining notes are on the crystal's structure and ground state.", "A partly filled 5f shell has several states in r²SCAN, and a calculation can end in one that is up to 0.1 eV per atom above the lowest, with another gap and another ranking of the magnetic orders.", "The ground state's moments on neptunium are the spins alone, without the orbital moments that spin–orbit coupling brings. The real moments on neptunium, and their order, may be quite different, or they may vanish.", "r²SCAN puts the filled 5f levels of neptunium too high and the empty ones too low, so the real gap may be much wider than r²SCAN's.", "With spin–orbit coupling a gap in r²SCAN is usually too narrow, so it needn't be nearer the real one than the gap without.", "r²SCAN can choose the wrong magnetic order, or give one to a crystal that really has none."], "caution": "Some of these results are doubtful; see the notes after them.", "structure": {"cell": {"a": 7.513, "b": 8.025, "c": 10.819}, "sites": [["Li", "4e", 0, 0.25, 0.6361], ["Sc", "4c", 0.25, 0.25, 0.25], ["Np", "4a", 0, 0, 0], ["S", "8h", 0, 0.026, 0.2468], ["S", "8i", 0.2412, 0.25, 0.0097]], "relaxed_in": "r²SCAN", "starting_structure": "a calculated one from the Alexandria database"}, "values": {"neel_temperature_K": null}, "ground_state": {"method": "r²SCAN", "program": "dft", "energy_above_hull_meV_per_atom": 29, "magnetic_order": "antiferromagnetic"}, "notes_on_the_results": {"notes": ["Because of the f moments of Np, none of the figures below is given as a value.", "In this calculation it is an insulator. Its spins are Np 3.00 μB, with what they induce around them. Spin–orbit coupling is left out, and the functional describes the f moments of Np badly, so what follows may be far from the truth.", "The chief couplings in meV, each with the first atom's number of such neighbours and how their spins lie: Np–Np +3.41 (2 at 4.01 Å, parallel), +0.17 (4 at 6.59 Å, half opposed), −0.27 (4 at 7.71 Å, half opposed), −0.02 (4 at 7.71 Å, half opposed), −0.18 (2 at 8.02 Å, parallel).", "All of one atom's couplings add up to: Np +6.53 meV. In such a sum each counts as positive where it favours this order. The model fades them out between 7 and 14 Å, and each sum is of the faded ones, though the chief couplings are given whole. In the model, parallel spins lie 0.25 meV per spin above this order, with the structure held.", "Cooled in UppASD, the model ends in another collinear order, 0.18 meV per spin below this order. That gain is 5.2% of the cooled state's energy. In that state the Np–Np pairs at 6.59 Å that are parallel in this order have a mean cosine of −1.00, and the Np–Np pairs at 7.71 Å that are parallel in this order have a mean cosine of −1.00.", "In a classical Monte Carlo (UppASD) the cooled state orders at 7.9 K, against 27 K in mean field. That state isn't the collinear order that was calculated. Couplings from small turns may not hold so far from the calculated order, so they suggest only that turning some spins would lower it. The Curie–Weiss temperature is +23 K for these classical spins.", "In our tests this response put near neighbours' couplings up to about 4 meV too far in favour of the order that it started from. With couplings as weak as these, that can decide whether the order is stable, and raise its temperature and its magnons' energies and speeds."]}, "run_times": {"this_property": ["r²SCAN single point (28 atoms, 24 k-points, spin-polarised, light settings): 42 s on 16 vCPUs (Intel Xeon).", "r²SCAN single point with exchange couplings (28 atoms, 30 k-points, spin-polarised): 9.4 min on 32 vCPUs (Intel Xeon).", "UppASD, classical Heisenberg Monte Carlo temperature scan with the model's ground state (4 spins and 156 couplings per cell, supercells of some thousands of spins): 41 s on 16 vCPUs (AMD EPYC).", "Together these used 5.4 vCPU-hours."]}}